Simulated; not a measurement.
{"formula": "BaNiZrS3", "space_group": "Cmcm", "property": "relaxed structure and formation energy", "method": {"name": "r²SCAN", "program": "dft", "known_error": "On compounds other than oxides and halides in our tests, it missed measured formation enthalpies by 0.06 eV per atom and volumes by 1.6% on average. Its competing phases and elements may have used one too. Put on one zero, their energies agreed within 0.13 meV per atom in nine of ten, but about one magnetic run in fifty ended in another state."}, "notes": ["A learned potential took the relaxation's first steps, and DFT finished it. No distortion of lower symmetry was looked for, except any that an order of spins or orbitals brings, so the crystal may be unstable against one.", "The hull is built from a list of measured and predicted phases of these elements, in the same method. Most of those were relaxed by a learned potential and then loosely by DFT, which in a few left the potential's cell as it was.", "In our tests the cohesive energies of 22 transition metals missed by 0.4 eV per atom on average, and a compound carries its elements' errors in proportion.", "A label such as S1 counts that element's sites, in the structure's order.", "Our list of phases has no other structure of this formula, so none was compared."], "caution": "Some of these results are doubtful; see the notes after them.", "values": {"formation_energy_eV_per_atom": -1.765, "energy_above_hull_meV_per_atom": 17, "cohesive_energy_eV_per_atom": 5.31, "band_gap_eV": 0.0, "states_at_fermi_level_per_eV_per_atom": 0.13, "unenhanced_sommerfeld_coefficient_mJ_per_K2_per_mol_of_atoms": 0.3, "density_g_per_cm3": 5.13, "volume_Å3_per_atom": 20.68, "magnetic_order": "none", "dimensions_of_bonding": 3, "is_polar": false, "nearest_neighbours_Å": {"Ni–S": 2.26, "Zr–S": 2.56, "Ba–S": 3.08}, "neighbours": {"Ba": "8 S (2 at 3.08, 4 at 3.19 and 2 at 3.35 Å)", "Ni": "4 S (2 at 2.26 and 2 at 2.28 Å) and 4 Zr at 3.10 Å [NiS₄ tetrahedron]", "Zr": "6 S (2 at 2.56 and 4 at 2.63 Å) and 4 Ni at 3.10 Å [ZrS₆ octahedron]", "S1": "2 Ni at 2.28 Å (113° apart), 2 Zr at 2.56 Å and 2 Ba at 3.08 Å", "S2": "1 Ni at 2.26 Å, 2 Zr at 2.63 Å and 3 Ba (2 at 3.19 and 1 at 3.35 Å)"}, "shortest_distances_of_other_pairs_Å": {"Ba–Ni": 3.63, "Ba–Ba": 3.79, "Ni–Ni": 3.79, "Zr–Zr": 3.79}, "lowest_mixture_of_other_formulas": [{"formula": "BaZrS3", "space_group": "Pnma", "share_of_atoms": 0.833, "formation_energy_eV_per_atom": -2.139, "structure_is_from": "the Materials Project"}, {"formula": "Ni", "share_of_atoms": 0.167}], "energy_above_that_mixture_meV_per_atom": 17}, "structure": {"cell": {"a": 3.79, "b": 13.561, "c": 9.655}, "sites": [["Ba", "4c", 0, 0.2592, 0.25], ["Ni", "4c", 0, 0.5313, 0.25], ["Zr", "4a", 0, 0, 0], ["S", "4c", 0, 0.938, 0.25], ["S", "8f", 0, 0.3723, 0.5588]], "relaxed_in": "r²SCAN", "before_relaxation": {"source": "a calculated one from the Alexandria database", "space_group": "Cmcm", "cell": {"a": 3.807, "b": 13.655, "c": 9.706}, "sites": [["Ba", "4c", 0, 0.2575, 0.25], ["Ni", "4c", 0, 0.5302, 0.25], ["Zr", "4a", 0, 0, 0], ["S", "4c", 0, 0.9369, 0.25], ["S", "8f", 0, 0.3724, 0.5587]]}}, "notes_on_the_results": {"notes": ["The states at the Fermi level are averaged over about 0.1 eV. Its bands overlap so little that this average may be what gives it most of them, so they and the Sommerfeld coefficient are only rough.", "Through its 8 S, Ba shares faces with 2 Ba, edges with 4 Ba, 3 Ni and 6 Zr, and corners with 4 Ni and 4 Zr. Through its 4 S, Ni shares edges with 3 Ba and 4 Zr, and corners with 4 Ba and 2 Ni (Ni–S–Ni 113°). Through its 6 S, Zr shares edges with 6 Ba, 4 Ni and 2 Zr, and corners with 4 Ba and 2 Zr (Zr–S–Zr 142°).", "The formation energy is relative to bcc Ba, ferromagnetic fcc Ni, ω-Zr (lower in r²SCAN than its usual form) and orthorhombic S₈.", "The relaxed crystal is itself among the listed phases, one from Alexandria.", "No lower state came from starting with parallel spins.", "Any gap is under 0.05 eV, as the valence and conduction bands touch or nearly do.", "Its bands, in r²SCAN, touch or overlap only slightly, and that functional can close a real gap."]}, "run_times": {"relaxation_and_ground_state": ["The learned potential PET-OMat, first guess at the structure, which DFT may not use (12 atoms): 7 s on 4 vCPUs (Intel Xeon).", "r²SCAN single point, 4 runs (12 atoms): from 14 s (144 k-points, light settings) to 27 s (144 k-points, spin-polarised, light settings) on 4 vCPUs (AMD EPYC), summing to 72 s.", "r²SCAN single point (12 atoms, 432 k-points): 8 s on 16 vCPUs (AMD EPYC).", "r²SCAN relaxation (12 atoms, 160 k-points, 5 steps): 11 s on 16 vCPUs (AMD EPYC).", "r²SCAN single point with band energies, 3 runs (12 atoms, 180 k-points): from 9 s (bands at 42 k-points) to 27 s (bands at 553 k-points) on 16 vCPUs (AMD EPYC), summing to 52 s.", "r²SCAN single point with band energies (12 atoms, 180 k-points, bands at 15 k-points): 17 s on 4 vCPUs (AMD EPYC).", "Together these used 25 vCPU-minutes."]}}